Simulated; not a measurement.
{"formula": "SrAl12O19", "space_group": "P6_3/mmc", "property": "band gap under pressure", "method": {"name": "r²SCAN, from cells of slightly less and more volume with the shape and atoms relaxed, at 0 K", "program": "dft", "known_error": "In our tests of r²SCAN on nine mostly stiff crystals without moments, the gap's dE/d ln V was on average 1.0 eV from the measured one and its dE/dP 7 meV per GPa, though a soft crystal's error per GPa can be many times that."}, "notes": ["The remaining notes are on the crystal's structure and ground state.", "The gap in r²SCAN is typically 20 to 30% too narrow, by our tests."], "caution": "Some of these results are doubtful; see the notes after them.", "structure": {"cell": {"a": 5.572, "c": 21.921}, "sites": [["Sr", "2c", "1/3", "2/3", 0.25], ["Al", "2a", 0, 0, 0], ["Al", "2b", 0, 0, 0.25], ["Al", "4f", "1/3", "2/3", 0.5284], ["Al", "4f", "1/3", "2/3", 0.6906], ["Al", "12k", 0.1682, 0.3364, 0.1088], ["O", "4e", 0, 0, 0.1496], ["O", "4f", "1/3", "2/3", 0.0543], ["O", "6h", 0.8184, 0.6368, 0.25], ["O", "12k", 0.1548, 0.3096, 0.552], ["O", "12k", 0.4976, 0.9952, 0.1482]], "relaxed_in": "r²SCAN", "starting_structure": "a calculated one from the Materials Project"}, "values": {"gap_slope_with_pressure_meV_per_GPa": 30.1, "gap_slope_with_log_volume_eV": -6.46, "least_direct_gap_slope_with_log_volume_eV": -6.46, "hydrostatic_bulk_modulus_GPa": 215}, "ground_state": {"method": "r²SCAN", "program": "dft", "energy_above_hull_meV_per_atom": 0, "band_gap_eV": 5.56, "magnetic_order": "none"}, "notes_on_the_results": {"notes": ["With 2% less and more volume (steps of 0.02 in ln V), and the shape and atoms relaxed, the pressure changes by +4.48 and −4.11 GPa, which is a bulk modulus of 215 GPa. Each 1% of volume changes a by 0.29% and c by 0.43%.", "The r²SCAN gap changes by +130 meV when squeezed and by −128 meV when stretched, so dE/d ln V is −6.46 eV and dE/dP is 30.1 meV per GPa.", "The gap stays direct, so the least direct gap has nearly the same slope.", "Its elastic constants didn't settle whether the structure is mechanically stable, and these results are for it with its symmetry kept."]}, "run_times": {"this_property": ["r²SCAN relaxation in a fixed cell, 5 runs (64 atoms, 98 k-points): from 28 s (3 steps) to 2.3 min (5 steps) on 16 vCPUs (AMD EPYC), summing to 5.7 min.", "r²SCAN single point with band energies, 3 runs (64 atoms): from 10 s (16 k-points, bands at 20 k-points) to 19 s (32 k-points, bands at 18 k-points) on 16 vCPUs, summing to 40 s.", "Together these used 1.7 vCPU-hours."]}}